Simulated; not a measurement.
{"formula": "AgSeF5", "space_group": "Cc", "property": "second-order optical susceptibility", "method": {"name": "r²SCAN perturbation theory to third order, for the electrons at low frequency with the ions held", "program": "The DFT code, with our own scripts for the figures over directions", "known_error": "In our tests on 17 crystals with gaps over 1.5 eV in r²SCAN, a main entry was typically 15% from the one measured with infrared light and at worst 3 times it, in NaNO₂, and small entries were far rougher."}, "notes": ["The response has local fields but no excitons, and keeps r²SCAN's own gap, which is about 4.0 eV on its k-mesh, though a mesh can miss the band edges.", "d is half of χ⁽²⁾, in Voigt's notation with x along a, y along b and z normal to both. Symmetry, and Kleinman's at low frequency, gives the entries that aren't listed, and all change sign in the inverted crystal.", "A powder's d is Kurtz and Perry's root mean square over orientations, which ignores phase matching. The largest d is a size, without its sign.", "A direction in square brackets is a lattice vector's.", "The remaining notes are on the crystal's structure and ground state.", "r²SCAN puts Cu's and Ag's filled d levels too high, so such a compound's gap is typically 1 to 2 eV too narrow, and can close."], "caution": "Some of these results are doubtful; see the notes after them.", "values": {"powder_d_pm_per_V": 0.52, "largest_d_with_pump_and_harmonic_polarised_alike_pm_per_V": 1.04, "light_polarised_for_that_d": "along [102]", "d_pm_per_V": {"d33": 0.95, "d11": -0.39, "d13": 0.32, "d31": -0.27, "d12": -0.26, "d32": 0.15}, "refractive_indices_for_light_polarised": {"at θ = 47° from z and φ = 180° from x": 1.532, "along b": 1.664, "at θ = 43° from z and φ = 0° from x": 1.674}, "miller_ratio_pm_per_V": 0.118}, "structure": {"cell": {"a": 7.794, "b": 6.174, "c": 8.667, "beta": 104.75}, "sites": [["Ag", "4a", 0, 0.0406, 0], ["Se", "4a", 0.0019, 0.4643, 0.7516], ["F", "4a", 0.1029, 0.4163, 0.5998], ["F", "4a", 0.0905, 0.2582, 0.2556], ["F", "4a", 0.2174, 0.3666, 0.8802], ["F", "4a", 0.3134, -0.05, 0.082], ["F", "4a", 0.4385, 0.3338, 0.222]], "relaxed_in": "r²SCAN", "starting_structure": "a calculated one from the Alexandria database"}, "ground_state": {"method": "r²SCAN", "program": "dft", "energy_above_hull_meV_per_atom": 9, "magnetic_order": "none"}, "notes_on_the_results": {"notes": ["Miller's ratio is the powder's d over the cube of the mean linear susceptibility. The run bounds its own numerical error at 0.01 pm/V in an entry of d.", "A polar vibration, at 14 cm⁻¹, is too near zero to tell whether the crystal would distort.", "The remaining notes are on the crystal's structure and ground state.", "The crystal's relaxation moved far from the starting structure.", "The crystal lies 9 meV per atom above another structure of this formula, one built by analogy with a form of TlTeF₅, in space group Pnma."]}, "run_times": {"this_property": ["r²SCAN DFPT Raman tensors and χ⁽²⁾ with their ground state (14 atoms, 32 k-points, 48-point k-mesh for the density and further k-points of its own for the field's response): 45 s on 16 vCPUs (Intel Xeon)."]}}